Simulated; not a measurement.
{"formula": "MnRhAs2", "space_group": "Pmc2_1", "property": "Bader charges", "method": {"name": "r²SCAN, with Bader's analysis of the density", "program": "our DFT code", "known_error": "In our tests on over 100 crystals, our DFT code's and VASP's mean charges of an element differed by 0.01 e in the median, and by about 0.3 e at most, in perchlorates, where our DFT code's match a calculation with all the electrons."}, "notes": ["Sites are numbered by element in the order of the structure's list, and are given only where an element's atoms differ by 0.05 e or more.", "A Bader charge is not an oxidation state: in a salt it's usually smaller, and in an alloy it also counts how the atoms share the space.", "Our own script averages the atoms' charges, and gives any maximum of the density on a bond between two like atoms of a non-metal or metalloid to those atoms.", "Electrons between the atoms, as in an electride, count as an atom's unless the density has a maximum there.", "The remaining notes are on the crystal's structure and ground state.", "r²SCAN can give a metal moments that are too large, or that the real one lacks, and can choose the wrong order."], "structure": {"cell": {"a": 3.623, "b": 6.198, "c": 5.664}, "sites": [["Mn", "2a", 0, 0.0422, 0], ["Rh", "2b", 0.5, 0.4526, 0.0107], ["As", "2a", 0, 0.3363, 0.2992], ["As", "2b", 0.5, 0.1674, 0.7104]], "relaxed_in": "r²SCAN", "starting_structure": "a calculated one from the Open Quantum Materials Database"}, "values": {"mean_charges_e": {"Mn": 0.83, "Rh": -0.1, "As": -0.36}, "charges_of_unlike_sites_e": {"As1": -0.22, "As2": -0.5}, "mean_basin_volumes_Å3": {"Mn": 11.0, "Rh": 15.8, "As": 18.4}}, "ground_state": {"method": "r²SCAN", "program": "our DFT code", "energy_above_hull_meV_per_atom": 74, "magnetic_order": "antiferromagnetic"}, "run_times": {"this_property": ["Our DFT code, r²SCAN single point with Bader charges (16 atoms, 336 k-points, spin-polarised): 65 s on 16 vCPUs (AMD EPYC)."]}}